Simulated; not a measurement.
{"formula": "Ga2CrVO6", "space_group": "R3", "property": "electric field gradients and quadrupole couplings", "method": {"name": "r²SCAN+U (U = 1 eV on Cr and 1 eV on V)", "program": "dft", "known_error": "In our tests on 74 crystals, none a known magnet or with a U, 83 quadrupole couplings lay typically 10% from the measured ones, but small ones can be far off, and in four salts with nearly degenerate d orbitals Fe's Mössbauer splittings were mostly 1.6 to 3 times too large."}, "notes": ["The gradients are for atoms at rest. Vzz is the tensor's principal value of largest size. A coupling is the size of eQVzz/h, for the isotope's tabulated quadrupole moment Q (Stone, IAEA, INDC(NDS)-0833, 2021). A site's number counts its element's sites in the structure's order.", "The gradients are those of the magnetic state, whose order, uneven filling of the orbitals or slight distortion can give a site a gradient or an asymmetry that the structure's symmetry forbids. Where it makes a site's atoms differ, the largest is given. An NQR line leaves out the hyperfine field of that order, which would split it.", "The remaining notes are on the crystal's structure and ground state.", "In our tests on oxides, the gap in r²SCAN with a U missed measured ones by 0.5 eV on average, and was about as often too wide as too narrow.", "r²SCAN+U can choose the wrong magnetic order, or give one to a crystal that really has none."], "caution": "The crystal's structure or ground state is in some doubt; see the notes after the results.", "values": {"sites": {"Ga1": {"Vzz_1e21_V_per_m2": 3.42, "asymmetry": 0.0, "Vzz_axis": "along c", "isotope": "69Ga", "quadrupole_coupling_size_MHz": 14.1, "highest_NQR_line_MHz": 7.06}, "Ga2": {"Vzz_1e21_V_per_m2": 3.92, "asymmetry": 0.0, "Vzz_axis": "along c", "isotope": "69Ga", "quadrupole_coupling_size_MHz": 16.2, "highest_NQR_line_MHz": 8.1}, "Cr": {"Vzz_1e21_V_per_m2": 0.33, "asymmetry": 0.0, "isotope": "53Cr", "quadrupole_coupling_size_MHz": 1.18, "highest_NQR_line_MHz": 0.59}, "V": {"Vzz_1e21_V_per_m2": 9.01, "asymmetry": 0.0, "isotope": "51V", "quadrupole_coupling_size_MHz": 11.3, "highest_NQR_line_MHz": 2.43}, "O1": {"Vzz_1e21_V_per_m2": -4.83, "asymmetry": 0.76, "isotope": "17O", "quadrupole_coupling_size_MHz": 2.99, "highest_NQR_line_MHz": 0.822}, "O2": {"Vzz_1e21_V_per_m2": -4.2, "asymmetry": 0.76, "isotope": "17O", "quadrupole_coupling_size_MHz": 2.6, "highest_NQR_line_MHz": 0.715}}}, "structure": {"cell": {"a": 5.021, "c": 13.543}, "sites": [["Ga", "3a", 0, 0, 0], ["Ga", "3a", 0, 0, 0.4977], ["Cr", "3a", 0, 0, 0.7038], ["V", "3a", 0, 0, 0.2074], ["O", "9b", 0.0012, 0.3055, 0.1064], ["O", "9b", 0.0053, 0.7001, 0.6073]], "relaxed_in": "r²SCAN+U (U = 1 eV on Cr and 1 eV on V)", "starting_structure": "a calculated one from the Alexandria database"}, "ground_state": {"method": "r²SCAN+U", "program": "dft", "energy_above_hull_meV_per_atom": 33, "magnetic_order": "ferromagnetic"}, "notes_on_the_results": {"notes": ["By Löwdin's projections, Ga1's p orbital along the axis of Vzz holds 0.43 electrons, and the two across it 0.45 each on average; Ga2's p orbital along the axis of Vzz holds 0.43 electrons, and the two across it 0.45 each on average. These counts move charge from anions to cations, so they compare only between sites with like neighbours, and to about 0.03 electron. In our tests an imbalance of under 0.2 electron followed the gradient poorly.", "The remaining notes are on the crystal's structure and ground state.", "The electrons with a U may settle in several states, and this is the lowest that a search found in this cell."]}, "run_times": {"this_property": ["r²SCAN+U single point with electric field gradients (10 atoms, 8×8×8 k-mesh, spin-polarised): 21 s on 16 vCPUs (AMD EPYC).", "r²SCAN+U single point (10 atoms, 8×8×8 k-mesh, spin-polarised): 23 s on 16 vCPUs (AMD EPYC).", "Together these used 12 vCPU-minutes."]}}